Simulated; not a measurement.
{"formula": "Mn2Mo3O8", "space_group": "P6_3mc", "property": "relaxed structure and ground state", "method": {"name": "optB88-vdW", "program": "VASP 6.6.1", "in_general": "The crystal is relaxed with density functional theory in VASP, a plane-wave PAW code, using optB88-vdW, a nonlocal van der Waals functional, with spin. DFT starts from a learned potential's guess (PET-MAD or PET-OMat) where that lies near the starting structure, and from the starting structure too where the guess goes far. A few collinear magnetic orders are tried wherever a moment survives, and the relaxation keeps the starting symmetry unless such an order lowers it. All this is at 0 K, for perfectly ordered crystals, without zero-point energy, spin–orbit coupling or a Hubbard U. VASP gives the energies, forces and stresses, and our own optimiser moves the atoms and the cell, with the stress corrected for the finite cutoff.", "caveats": ["This functional's exchange is a GGA's, which makes a magnetic insulator's gap far too narrow, or closes it. In our test rev-vdW-DF2 gave NiCl₂ 1.0 eV, where HSE06 gave 4.2."]}, "notes": ["This functional's exchange is a GGA's, which makes a magnetic insulator's gap far too narrow, or closes it. In our test rev-vdW-DF2 gave NiCl₂ 1.0 eV, where HSE06 gave 4.2."], "structure": {"cell": {"a": 5.824, "c": 10.167}, "sites": [["Mn", "2b", "1/3", "2/3", 0], ["Mn", "2b", "1/3", "2/3", 0.4335], ["Mo", "6c", 0.1458, 0.8542, 0.7002], ["O", "2a", 0, 0, 0.0605], ["O", "2b", "1/3", "2/3", 0.8026], ["O", "6c", 0.1645, 0.8355, 0.3177], ["O", "6c", 0.4881, 0.5119, 0.5876]], "relaxed_in": "optB88-vdW", "starting_structure": "a measured one from the Crystallography Open Database", "before_relaxation": {"space_group": "P6_3mc", "cell": {"a": 5.8, "c": 10.242}, "sites": [["Mn", "2b", "1/3", "2/3", 0], ["Mn", "2b", "1/3", "2/3", 0.4382], ["Mo", "6c", 0.1459, 0.8541, 0.702], ["O", "2a", 0, 0, 0.0642], ["O", "2b", "1/3", "2/3", 0.8036], ["O", "6c", 0.1646, 0.8354, 0.3166], ["O", "6c", 0.4874, 0.5126, 0.5918]]}}, "values": {"volume_Å3_per_atom": 11.49, "density_g_per_cm3": 5.85, "formation_energy_eV_per_atom": -2.04, "band_gap_eV": 0.59, "least_direct_gap_eV": 0.73, "magnetic_order": "ferrimagnetic", "net_spin_moment_μB_per_formula_unit": 0.0, "largest_atomic_spin_moment_μB": 3.9}, "measured": ["Measured at an unlisted temperature: a = 5.800 Å and c = 10.242 Å (Abe et al., Journal of Solid State Chemistry, 2009; COD 1563739). The relaxed volume is 0.1% larger. In the measured cell, the relaxed fractional coordinates put every atom within 0.03 Å of its measured place."], "notes_on_the_results": {"notes": ["Relaxed Mn₂Mo₃O₈: space group P6_3mc, 26 atoms in the primitive cell, 11.49 Å³ per atom, 5.85 g/cm³", "Neighbours: Mn1 has 4 O at 2.01 Å [MnO₄ tetrahedron, angles 102 to 116°]. Mn2 has 6 O (3 at 2.07 and 3 at 2.21 Å) [MnO₆ octahedron, angles 75 to 96°]. Mo has 6 O at 1.98 to 2.16 Å and 2 Mo at 2.55 Å [MoO₆ octahedron, angles 78 to 101°]. O1 has 3 Mo at 2.04 Å. O2 has 1 Mn at 2.01 Å and 3 Mo at 2.16 Å. O3 has 2 Mo at 1.98 Å and 1 Mn at 2.07 Å. O4 has 2 Mn at 2.01 and 2.21 Å and 2 Mo at 2.09 Å. The shortest Mn–Mo distance is 3.31 Å and Mn–Mn 3.43 Å.", "DFT ends in this structure both from the starting structure and from a learned potential's guess.", "Formation energy: −2.040 eV per atom, from antiferromagnetic γ-Mn (space group I4/mmm, not its usual form), bcc Mo (space group Im-3m) and O₂ molecules.", "Magnetism: ferrimagnetic, with no net moment. Spins are opposed in all of the Mn1–Mn2 pairs at 3.43 Å and in all at 4.41 Å. The moments within atomic spheres, whose radii are about 0.4 of each atom's shortest bond and so grow with it, are Mn1 3.79, Mn2 −3.90, O2 0.04 μB.", "This is the lowest state found from 24 collinear starts. On one structure close to the final one, rougher runs with fewer k-points give the states these energies in meV per Mn, by the share of Mn1–Mn2 pairs that are opposed: this order (all at 3.43 Å and all at 4.41 Å), −42; all at 3.43 Å and none at 4.41 Å, −40; 2/3 at 3.43 Å and all at 4.41 Å, −34; none at 3.43 Å and all at 4.41 Å, −17.1; parallel, 0. With each relaxed and with the full k-points, this state lies 40 meV per Mn below parallel spins.", "Band gap (optB88-vdW): 0.59 eV, from the top of the valence bands at M in the spin of the negative moments to the bottom of the conduction bands at M in the other. The least direct gap within one spin is 0.73 eV, at M."]}, "run_times": {"this_calculation": ["VASP, optB88-vdW single point, 49 runs (spin-polarised): from 1.7 min (26 atoms, 48 k-points, light settings) to 3.5 h (52 atoms, 54 k-points, light settings) on 32 vCPUs, summing to 17 h.", "The learned potential PET-OMat, finite-difference Hessian to precondition DFT's relaxation, 14 runs: from 9 s (26 atoms) to 18 s (52 atoms) on 4 vCPUs, summing to 2.8 min.", "VASP, optB88-vdW relaxation, 14 runs (spin-polarised): from 8.6 min (26 atoms, 48 k-points, 3 steps) to 2.4 h (26 atoms, 75 k-points, 17 steps) on 32 vCPUs, summing to 9.2 h.", "VASP, optB88-vdW single point with band energies (26 atoms, 75 k-points, bands at 88 k-points, spin-polarised): 30 min on 32 vCPUs (Intel Xeon).", "Together these used 860 vCPU-hours."]}}